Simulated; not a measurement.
{"formula": "Ag5SbS4", "space_group": "Cmc2_1", "property": "second-order optical susceptibility", "method": {"name": "r²SCAN perturbation theory to third order, for the electrons at low frequency with the ions held", "program": "The DFT code, with our own scripts for the figures over directions", "known_error": "In our tests on CdTe, ZnGeP₂, GaAs and ZnO, whose gaps in r²SCAN are under 1.5 eV, the largest entries were 1.2, 1.2, 1.35 and 3.2 times those measured with infrared light (ZnO's by Zu et al., arXiv:2304.14532), and a smaller entry was far rougher."}, "notes": ["The response has local fields but no excitons, and keeps r²SCAN's own gap, which is about 1.0 eV on its k-mesh, though a mesh can miss the band edges.", "d is half of χ⁽²⁾, in Voigt's notation with x, y and z along a, b and c. Symmetry, and Kleinman's at low frequency, gives the entries that aren't listed, and all change sign in the inverted crystal.", "A powder's d is Kurtz and Perry's root mean square over orientations, which ignores phase matching. The largest d is a size, without its sign.", "A direction in square brackets is a lattice vector's.", "The values leave out spin–orbit coupling.", "The remaining notes are on the crystal's structure and ground state.", "r²SCAN puts Cu's and Ag's filled d levels too high, so such a compound's gap is typically 0.6 to 1.1 eV too narrow, and can close."], "values": {"powder_d_pm_per_V": 21.7, "largest_d_with_pump_and_harmonic_polarised_alike_pm_per_V": 33.4, "light_polarised_for_that_d": "along [012]", "d_pm_per_V": {"d33": -29.9, "d32": -20.9, "d31": -5.59}, "refractive_indices_for_light_polarised": {"along a": 3.006, "along b": 2.927, "along c": 2.919}, "miller_ratio_pm_per_V": 0.047}, "structure": {"cell": {"a": 7.79, "b": 12.387, "c": 8.811}, "sites": [["Ag", "4a", 0, 0.1426, 0], ["Ag", "8b", 0.1927, 0.0592, 0.3485], ["Ag", "8b", 0.1845, 0.3776, 0.161], ["Sb", "4a", 0, 0.3267, 0.5645], ["S", "4a", 0, 0.0254, 0.6522], ["S", "4a", 0, 0.4843, 0.9713], ["S", "8b", 0.2318, 0.2659, 0.3974]], "relaxed_in": "r²SCAN", "starting_structure": "a measured one from the Crystallography Open Database"}, "ground_state": {"method": "r²SCAN", "program": "dft", "energy_above_hull_meV_per_atom": 8, "magnetic_order": "none"}, "notes_on_the_results": {"notes": ["Miller's ratio is the powder's d over the cube of the mean linear susceptibility. The run bounds its own numerical error at 0.16 pm/V in an entry of d."]}, "run_times": {"this_property": ["r²SCAN DFPT Raman tensors and χ⁽²⁾ with their ground state (20 atoms, 48 k-points, 294-point k-mesh for the density and further k-points of its own for the field's response): 7.8 min on 16 vCPUs (AMD EPYC)."]}}